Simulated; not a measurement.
{"formula": "KB6", "space_group": "Pm-3m", "property": "relaxed structure and ground state", "method": {"name": "vdW-DF2", "program": "VASP 6.6.1", "in_general": "The crystal is relaxed with density functional theory in VASP, a plane-wave PAW code, using vdW-DF2, a nonlocal van der Waals functional, with spin. DFT starts from a learned potential's guess (PET-MAD or PET-OMat) where that lies near the starting structure, and from the starting structure too where the guess goes far. A few collinear magnetic orders are tried wherever a moment survives, and the relaxation keeps the starting symmetry unless such an order lowers it. All this is at 0 K, for perfectly ordered crystals, without zero-point energy, spin–orbit coupling or a Hubbard U. VASP gives the energies, forces and stresses, and our own optimiser moves the atoms and the cell, with the stress corrected for the finite cutoff."}, "values": {"volume_Å3_per_atom": 10.85, "density_g_per_cm3": 2.27, "formation_energy_eV_per_atom": -0.158, "band_gap_eV": 0.0, "magnetic_order": "none"}, "structure": {"cell": {"a": 4.234}, "sites": [["K", "1a", 0, 0, 0], ["B", "6f", 0.1987, 0.5, 0.5]], "relaxed_in": "vdW-DF2", "starting_structure": "a calculated one from the Materials Project", "before_relaxation": {"space_group": "Pm-3m", "cell": {"a": 4.212}, "sites": [["K", "1a", 0, 0, 0], ["B", "6f", 0.1989, 0.5, 0.5]]}}, "notes_on_the_results": {"notes": ["Relaxed KB₆: space group Pm-3m, 7 atoms in the primitive cell, 10.85 Å³ per atom, 2.27 g/cm³", "Neighbours: K has 24 B at 3.11 Å. B has 5 B (1 at 1.68 and 4 at 1.80 Å) and 4 K at 3.11 Å.", "Formation energy: −0.158 eV per atom, from bcc K (space group Im-3m) and α-rhombohedral B (space group R-3m).", "Magnetism: no moments survive from a start with parallel spins.", "Band gap (vdW-DF2): none, so it is a metal. The density of states at the Fermi level, averaged over about 0.1 eV, is 0.17 per eV per atom."]}, "run_times": {"this_calculation": ["VASP, vdW-DF2 single point, 2 runs (7 atoms): 18 s (54 k-points, spin-polarised, light settings) and 31 s (686 k-points) on 16 vCPUs (AMD EPYC).", "The learned potential PET-OMat, finite-difference Hessian to precondition DFT's relaxation (7 atoms): 18 s on 4 vCPUs (Intel Xeon).", "VASP, vdW-DF2 relaxation (7 atoms, 256 k-points, 4 steps): 50 s on 16 vCPUs (AMD EPYC).", "VASP, vdW-DF2 single point with band energies (7 atoms, 686 k-points, bands at 68 k-points): 35 s on 16 vCPUs (AMD EPYC).", "Together these used 37 vCPU-minutes."]}}